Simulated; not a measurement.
{"series": "exchange with a surface group, as the crystal changes (reaction: GeH₄(g) + Cl* → H* + GeH₃Cl(g); face: (110); cover of the other sites: Cl)", "what_changes": "the crystal", "about": "These values are gathered from the members' own records, and the series may have further members that aren't given here. A pair of members is compared in the methods that have both. The methods disagree on it if two put it in opposite orders, each by more than any stated margin, and it's otherwise too close to tell if one is within that margin. Signs are counted likewise. A percentage is null where the mean size is within the margin. Agreement between methods doesn't show that they're right.", "quantities": [{"quantity": "the barrier from the lowest earlier minimum on the surface to the saddle, in eV", "methods_and_checks": ["Plane-wave PAW DFT on slabs in the DFT code, with no zero-point terms. A learned potential proposed the structures, r²SCAN+rVV10 converged them, and any other method is a single point on those. This sort of step hasn't been checked against measurements. Where 17 of our saddles' energies from the gas were set against experiments, mostly for small molecules on silicon and metals, r²SCAN+rVV10 was off by 0.38 eV on average (70% of their mean size), and too low in 16. On the same structures the error was 0.30 eV (55%) in rev-vdW-DF2, 0.28 eV (51%) in RPBE. RPBE has no dispersion term, so can put a state that dispersion binds, as it does a large adsorbed molecule, far too high. The methods' agreement is therefore also counted without it. A value “on a cluster” is a hybrid's on the slab, corrected to the named method on a cluster that is cut from it, and so isn't independent of that hybrid's."], "members": [{"member": "Ge, at a surface Ge atom", "r²SCAN+rVV10": 1.91, "CCSD(T) on a cluster": 2.13, "HSE06-D3(BJ)": 1.9, "rev-vdW-DF2": 1.75, "RPBE": 2.33, "ωB97M-V": 2.07}, {"member": "Si, at a surface Si atom", "r²SCAN+rVV10": 2.41, "CCSD(T) on a cluster": 2.53, "HSE06-D3(BJ)": 2.33, "rev-vdW-DF2": 2.25, "RPBE": 2.89, "ωB97M-V": 2.46}], "agreement": {"margin": 0.03, "all methods but CCSD(T) on a cluster and RPBE": {"on_each_member's_sign": {"agree": 2, "disagree": 0}, "on_each_pair's_order": {"agree": 1, "disagree": 0}}, "all methods": {"on_each_member's_sign": {"agree": 2, "disagree": 0}, "on_each_pair's_order": {"agree": 1, "disagree": 0}}, "HSE06-D3(BJ) against r²SCAN+rVV10": {"on_each_member's_sign": {"agree": 2, "disagree": 0}, "on_each_pair's_order": {"agree": 1, "disagree": 0}, "mean_difference": -0.045, "mean_absolute_difference_as_percent_of_the_mean_size": 2.1, "mean_absolute_difference_in_changes_between_members_as_percent_of_their_mean_size": 14.0}, "rev-vdW-DF2 against r²SCAN+rVV10": {"on_each_member's_sign": {"agree": 2, "disagree": 0}, "on_each_pair's_order": {"agree": 1, "disagree": 0}, "mean_difference": -0.16, "mean_absolute_difference_as_percent_of_the_mean_size": 7.4, "mean_absolute_difference_in_changes_between_members_as_percent_of_their_mean_size": 0.0}, "ωB97M-V against r²SCAN+rVV10": {"on_each_member's_sign": {"agree": 2, "disagree": 0}, "on_each_pair's_order": {"agree": 1, "disagree": 0}, "mean_difference": 0.105, "mean_absolute_difference_as_percent_of_the_mean_size": 4.9, "mean_absolute_difference_in_changes_between_members_as_percent_of_their_mean_size": 22.0}, "CCSD(T) on a cluster against r²SCAN+rVV10": {"on_each_member's_sign": {"agree": 2, "disagree": 0}, "on_each_pair's_order": {"agree": 1, "disagree": 0}, "mean_difference": 0.17, "mean_absolute_difference_as_percent_of_the_mean_size": 7.9, "mean_absolute_difference_in_changes_between_members_as_percent_of_their_mean_size": 20.0}, "RPBE against r²SCAN+rVV10": {"on_each_member's_sign": {"agree": 2, "disagree": 0}, "on_each_pair's_order": {"agree": 1, "disagree": 0}, "mean_difference": 0.45, "mean_absolute_difference_as_percent_of_the_mean_size": 20.8, "mean_absolute_difference_in_changes_between_members_as_percent_of_their_mean_size": 12.0}}}, {"quantity": "the largest rise on the whole way from the reactants to the products, any desorption included, in eV", "methods_and_checks": ["Plane-wave PAW DFT on slabs in the DFT code, with no zero-point terms. A learned potential proposed the structures, r²SCAN+rVV10 converged them, and any other method is a single point on those. This sort of step hasn't been checked against measurements. Where 17 of our saddles' energies from the gas were set against experiments, mostly for small molecules on silicon and metals, r²SCAN+rVV10 was off by 0.38 eV on average (70% of their mean size), and too low in 16. On the same structures the error was 0.30 eV (55%) in rev-vdW-DF2, 0.28 eV (51%) in RPBE. RPBE has no dispersion term, so can put a state that dispersion binds, as it does a large adsorbed molecule, far too high. The methods' agreement is therefore also counted without it. A value “on a cluster” is a hybrid's on the slab, corrected to the named method on a cluster that is cut from it, and so isn't independent of that hybrid's."], "members": [{"member": "Ge, at a surface Ge atom", "r²SCAN+rVV10": 1.91, "CCSD(T) on a cluster": 2.13, "HSE06-D3(BJ)": 1.9, "rev-vdW-DF2": 1.75, "RPBE": 2.39, "ωB97M-V": 2.07}, {"member": "Si, at a surface Si atom", "r²SCAN+rVV10": 2.41, "CCSD(T) on a cluster": 2.53, "HSE06-D3(BJ)": 2.33, "rev-vdW-DF2": 2.25, "RPBE": 2.98, "ωB97M-V": 2.46}], "agreement": {"margin": 0.03, "all methods but CCSD(T) on a cluster and RPBE": {"on_each_member's_sign": {"agree": 2, "disagree": 0}, "on_each_pair's_order": {"agree": 1, "disagree": 0}}, "all methods": {"on_each_member's_sign": {"agree": 2, "disagree": 0}, "on_each_pair's_order": {"agree": 1, "disagree": 0}}, "HSE06-D3(BJ) against r²SCAN+rVV10": {"on_each_member's_sign": {"agree": 2, "disagree": 0}, "on_each_pair's_order": {"agree": 1, "disagree": 0}, "mean_difference": -0.045, "mean_absolute_difference_as_percent_of_the_mean_size": 2.1, "mean_absolute_difference_in_changes_between_members_as_percent_of_their_mean_size": 14.0}, "rev-vdW-DF2 against r²SCAN+rVV10": {"on_each_member's_sign": {"agree": 2, "disagree": 0}, "on_each_pair's_order": {"agree": 1, "disagree": 0}, "mean_difference": -0.16, "mean_absolute_difference_as_percent_of_the_mean_size": 7.4, "mean_absolute_difference_in_changes_between_members_as_percent_of_their_mean_size": 0.0}, "ωB97M-V against r²SCAN+rVV10": {"on_each_member's_sign": {"agree": 2, "disagree": 0}, "on_each_pair's_order": {"agree": 1, "disagree": 0}, "mean_difference": 0.105, "mean_absolute_difference_as_percent_of_the_mean_size": 4.9, "mean_absolute_difference_in_changes_between_members_as_percent_of_their_mean_size": 22.0}, "CCSD(T) on a cluster against r²SCAN+rVV10": {"on_each_member's_sign": {"agree": 2, "disagree": 0}, "on_each_pair's_order": {"agree": 1, "disagree": 0}, "mean_difference": 0.17, "mean_absolute_difference_as_percent_of_the_mean_size": 7.9, "mean_absolute_difference_in_changes_between_members_as_percent_of_their_mean_size": 20.0}, "RPBE against r²SCAN+rVV10": {"on_each_member's_sign": {"agree": 2, "disagree": 0}, "on_each_pair's_order": {"agree": 1, "disagree": 0}, "mean_difference": 0.525, "mean_absolute_difference_as_percent_of_the_mean_size": 24.3, "mean_absolute_difference_in_changes_between_members_as_percent_of_their_mean_size": 18.0}}}, {"quantity": "the saddle's energy from the gas, in eV", "methods_and_checks": ["Plane-wave PAW DFT on slabs in the DFT code, with no zero-point terms. A learned potential proposed the structures, r²SCAN+rVV10 converged them, and any other method is a single point on those. This sort of step hasn't been checked against measurements. Where 17 of our saddles' energies from the gas were set against experiments, mostly for small molecules on silicon and metals, r²SCAN+rVV10 was off by 0.38 eV on average (70% of their mean size), and too low in 16. On the same structures the error was 0.30 eV (55%) in rev-vdW-DF2, 0.28 eV (51%) in RPBE. RPBE has no dispersion term, so can put a state that dispersion binds, as it does a large adsorbed molecule, far too high. The methods' agreement is therefore also counted without it. A value “on a cluster” is a hybrid's on the slab, corrected to the named method on a cluster that is cut from it, and so isn't independent of that hybrid's."], "members": [{"member": "Ge, at a surface Ge atom", "r²SCAN+rVV10": 1.7, "CCSD(T) on a cluster": 1.91, "HSE06-D3(BJ)": 1.71, "rev-vdW-DF2": 1.47, "RPBE": 2.39, "ωB97M-V": 1.85}, {"member": "Si, at a surface Si atom", "r²SCAN+rVV10": 2.24, "CCSD(T) on a cluster": 2.34, "HSE06-D3(BJ)": 2.12, "rev-vdW-DF2": 2.08, "RPBE": 2.98, "ωB97M-V": 2.26}], "agreement": {"margin": 0.03, "all methods but CCSD(T) on a cluster and RPBE": {"on_each_member's_sign": {"agree": 2, "disagree": 0}, "on_each_pair's_order": {"agree": 1, "disagree": 0}}, "all methods": {"on_each_member's_sign": {"agree": 2, "disagree": 0}, "on_each_pair's_order": {"agree": 1, "disagree": 0}}, "HSE06-D3(BJ) against r²SCAN+rVV10": {"on_each_member's_sign": {"agree": 2, "disagree": 0}, "on_each_pair's_order": {"agree": 1, "disagree": 0}, "mean_difference": -0.055, "mean_absolute_difference_as_percent_of_the_mean_size": 3.3, "mean_absolute_difference_in_changes_between_members_as_percent_of_their_mean_size": 24.1}, "rev-vdW-DF2 against r²SCAN+rVV10": {"on_each_member's_sign": {"agree": 2, "disagree": 0}, "on_each_pair's_order": {"agree": 1, "disagree": 0}, "mean_difference": -0.195, "mean_absolute_difference_as_percent_of_the_mean_size": 9.9, "mean_absolute_difference_in_changes_between_members_as_percent_of_their_mean_size": 13.0}, "ωB97M-V against r²SCAN+rVV10": {"on_each_member's_sign": {"agree": 2, "disagree": 0}, "on_each_pair's_order": {"agree": 1, "disagree": 0}, "mean_difference": 0.085, "mean_absolute_difference_as_percent_of_the_mean_size": 4.3, "mean_absolute_difference_in_changes_between_members_as_percent_of_their_mean_size": 24.1}, "CCSD(T) on a cluster against r²SCAN+rVV10": {"on_each_member's_sign": {"agree": 2, "disagree": 0}, "on_each_pair's_order": {"agree": 1, "disagree": 0}, "mean_difference": 0.155, "mean_absolute_difference_as_percent_of_the_mean_size": 7.9, "mean_absolute_difference_in_changes_between_members_as_percent_of_their_mean_size": 20.4}, "RPBE against r²SCAN+rVV10": {"on_each_member's_sign": {"agree": 2, "disagree": 0}, "on_each_pair's_order": {"agree": 1, "disagree": 0}, "mean_difference": 0.715, "mean_absolute_difference_as_percent_of_the_mean_size": 36.3, "mean_absolute_difference_in_changes_between_members_as_percent_of_their_mean_size": 9.3}}}, {"quantity": "the adsorption energy, in eV", "methods_and_checks": ["Plane-wave PAW DFT on slabs in the DFT code, with no zero-point terms. A learned potential proposed the structures, r²SCAN+rVV10 converged them, and any other method is a single point on those. This sort of step hasn't been checked against measurements. Where 17 of our saddles' energies from the gas were set against experiments, mostly for small molecules on silicon and metals, r²SCAN+rVV10 was off by 0.38 eV on average (70% of their mean size), and too low in 16. On the same structures the error was 0.30 eV (55%) in rev-vdW-DF2, 0.28 eV (51%) in RPBE. RPBE has no dispersion term, so can put a state that dispersion binds, as it does a large adsorbed molecule, far too high. The methods' agreement is therefore also counted without it. A value “on a cluster” is a hybrid's on the slab, corrected to the named method on a cluster that is cut from it, and so isn't independent of that hybrid's."], "members": [{"member": "Ge, at a surface Ge atom", "r²SCAN+rVV10": -0.21, "CCSD(T) on a cluster": -0.22, "HSE06-D3(BJ)": -0.18, "rev-vdW-DF2": -0.28, "RPBE": 0.06, "ωB97M-V": -0.22}, {"member": "Si, at a surface Si atom", "r²SCAN+rVV10": -0.16, "CCSD(T) on a cluster": -0.2, "HSE06-D3(BJ)": -0.22, "rev-vdW-DF2": -0.16, "RPBE": 0.09, "ωB97M-V": -0.2}], "agreement": {"margin": 0.03, "all methods but CCSD(T) on a cluster and RPBE": {"on_each_member's_sign": {"agree": 2, "disagree": 0}, "on_each_pair's_order": {"agree": 0, "disagree": 1}}, "all methods": {"on_each_member's_sign": {"agree": 0, "disagree": 2}, "on_each_pair's_order": {"agree": 0, "disagree": 1}}, "HSE06-D3(BJ) against r²SCAN+rVV10": {"on_each_member's_sign": {"agree": 2, "disagree": 0}, "on_each_pair's_order": {"agree": 0, "disagree": 1}, "mean_difference": -0.015, "mean_absolute_difference_as_percent_of_the_mean_size": 24.3, "mean_absolute_difference_in_changes_between_members_as_percent_of_their_mean_size": 180.0}, "rev-vdW-DF2 against r²SCAN+rVV10": {"on_each_member's_sign": {"agree": 2, "disagree": 0}, "on_each_pair's_order": {"agree": 1, "disagree": 0}, "mean_difference": -0.035, "mean_absolute_difference_as_percent_of_the_mean_size": 18.9, "mean_absolute_difference_in_changes_between_members_as_percent_of_their_mean_size": 140.0}, "ωB97M-V against r²SCAN+rVV10": {"on_each_member's_sign": {"agree": 2, "disagree": 0}, "on_each_pair's_order": {"agree": 0, "disagree": 0, "too_close_to_tell": 1}, "mean_difference": -0.025, "mean_absolute_difference_as_percent_of_the_mean_size": 13.5, "mean_absolute_difference_in_changes_between_members_as_percent_of_their_mean_size": 60.0}, "CCSD(T) on a cluster against r²SCAN+rVV10": {"on_each_member's_sign": {"agree": 2, "disagree": 0}, "on_each_pair's_order": {"agree": 0, "disagree": 0, "too_close_to_tell": 1}, "mean_difference": -0.025, "mean_absolute_difference_as_percent_of_the_mean_size": 13.5, "mean_absolute_difference_in_changes_between_members_as_percent_of_their_mean_size": 60.0}, "RPBE against r²SCAN+rVV10": {"on_each_member's_sign": {"agree": 0, "disagree": 2}, "on_each_pair's_order": {"agree": 0, "disagree": 0, "too_close_to_tell": 1}, "mean_difference": 0.26, "mean_absolute_difference_as_percent_of_the_mean_size": 140.5, "mean_absolute_difference_in_changes_between_members_as_percent_of_their_mean_size": 40.0}}}, {"quantity": "the reaction energy, in eV", "methods_and_checks": ["Plane-wave PAW DFT on slabs in the DFT code, with no zero-point terms. A learned potential proposed the structures, r²SCAN+rVV10 converged them, and any other method is a single point on those. This sort of step hasn't been checked against measurements. Where 17 of our saddles' energies from the gas were set against experiments, mostly for small molecules on silicon and metals, r²SCAN+rVV10 was off by 0.38 eV on average (70% of their mean size), and too low in 16. On the same structures the error was 0.30 eV (55%) in rev-vdW-DF2, 0.28 eV (51%) in RPBE. RPBE has no dispersion term, so can put a state that dispersion binds, as it does a large adsorbed molecule, far too high. The methods' agreement is therefore also counted without it. A value “on a cluster” is a hybrid's on the slab, corrected to the named method on a cluster that is cut from it, and so isn't independent of that hybrid's."], "members": [{"member": "Ge, at a surface Ge atom", "r²SCAN+rVV10": -0.35, "CCSD(T) on a cluster": -0.37, "HSE06-D3(BJ)": -0.33, "rev-vdW-DF2": -0.4, "RPBE": -0.73, "ωB97M-V": -0.37}, {"member": "Si, at a surface Si atom", "r²SCAN+rVV10": -0.19, "CCSD(T) on a cluster": -0.18, "HSE06-D3(BJ)": -0.16, "rev-vdW-DF2": -0.23, "RPBE": -0.61, "ωB97M-V": -0.18}], "agreement": {"margin": 0.03, "all methods but CCSD(T) on a cluster and RPBE": {"on_each_member's_sign": {"agree": 2, "disagree": 0}, "on_each_pair's_order": {"agree": 1, "disagree": 0}}, "all methods": {"on_each_member's_sign": {"agree": 2, "disagree": 0}, "on_each_pair's_order": {"agree": 1, "disagree": 0}}, "HSE06-D3(BJ) against r²SCAN+rVV10": {"on_each_member's_sign": {"agree": 2, "disagree": 0}, "on_each_pair's_order": {"agree": 1, "disagree": 0}, "mean_difference": 0.025, "mean_absolute_difference_as_percent_of_the_mean_size": 9.3, "mean_absolute_difference_in_changes_between_members_as_percent_of_their_mean_size": 6.3}, "rev-vdW-DF2 against r²SCAN+rVV10": {"on_each_member's_sign": {"agree": 2, "disagree": 0}, "on_each_pair's_order": {"agree": 1, "disagree": 0}, "mean_difference": -0.045, "mean_absolute_difference_as_percent_of_the_mean_size": 16.7, "mean_absolute_difference_in_changes_between_members_as_percent_of_their_mean_size": 6.3}, "ωB97M-V against r²SCAN+rVV10": {"on_each_member's_sign": {"agree": 2, "disagree": 0}, "on_each_pair's_order": {"agree": 1, "disagree": 0}, "mean_difference": -0.005, "mean_absolute_difference_as_percent_of_the_mean_size": 5.6, "mean_absolute_difference_in_changes_between_members_as_percent_of_their_mean_size": 18.8}, "CCSD(T) on a cluster against r²SCAN+rVV10": {"on_each_member's_sign": {"agree": 2, "disagree": 0}, "on_each_pair's_order": {"agree": 1, "disagree": 0}, "mean_difference": -0.005, "mean_absolute_difference_as_percent_of_the_mean_size": 5.6, "mean_absolute_difference_in_changes_between_members_as_percent_of_their_mean_size": 18.8}, "RPBE against r²SCAN+rVV10": {"on_each_member's_sign": {"agree": 2, "disagree": 0}, "on_each_pair's_order": {"agree": 1, "disagree": 0}, "mean_difference": -0.4, "mean_absolute_difference_as_percent_of_the_mean_size": 148.1, "mean_absolute_difference_in_changes_between_members_as_percent_of_their_mean_size": 25.0}}}]}